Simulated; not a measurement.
{"formula": "Bi4Ir2O11", "space_group": "P-1", "property": "band gap", "method": {"name": "HSE06, without phonons or spin–orbit coupling", "program": "dft", "known_error": "In our one test on a magnet of a 4d or 5d metal HSE06's gap was about 2 eV wider than the measured one, and in 44 magnetic insulators of 3d metals it missed by 0.7 eV on average."}, "notes": ["Whether the gap is direct is judged in the zone of the magnetic cell, which is twice as large as the crystal's primitive cell and folds its bands.", "Spin–orbit coupling, which is left out, may narrow or close this gap.", "In our tests on 266 insulators with bismuth, it took 0.45 eV off the gap in the median, and up to 1.7.", "HSE06 with spin–orbit coupling isn't set up here for magnets.", "An atomic sphere holds only a third to three quarters of a 4d or 5d ion's spin.", "The remaining notes are on the crystal's structure and ground state.", "The magnetic orders were compared without spin–orbit coupling, which is strong on Ir, and can change which is lowest.", "r²SCAN can choose the wrong magnetic order, or give one to a crystal that really has none."], "caution": "Some of these results are doubtful; see the notes after them.", "values": {"band_gap_eV": 0.95, "gap_type": "indirect, but nearly direct", "least_direct_gap_eV": 0.98, "band_gap_with_spin_orbit_eV": null, "sizes_of_the_largest_moments_within_atomic_spheres_μB": {"Ir": 0.69, "O": 0.13}}, "structure": {"cell": {"a": 6.568, "b": 7.546, "c": 9.722, "alpha": 79.07, "beta": 88.2, "gamma": 89.99}, "sites": [["Bi", "2i", 0.0145, 0.0482, 0.3258], ["Bi", "2i", 0.1065, 0.5465, 0.3328], ["Bi", "2i", 0.2476, 0.3691, 0.0233], ["Bi", "2i", 0.2502, 0.8706, 0.0231], ["Ir", "2i", 0.4339, 0.2021, 0.69], ["Ir", "2i", 0.4365, 0.6993, 0.6923], ["O", "2i", 0.0398, 0.1009, 0.102], ["O", "2i", 0.0806, 0.6009, 0.1091], ["O", "2i", 0.1387, 0.2386, 0.6663], ["O", "2i", 0.1416, 0.6697, 0.6749], ["O", "2i", 0.267, 0.2801, 0.2622], ["O", "2i", 0.269, 0.8413, 0.2668], ["O", "2i", 0.3393, 0.9492, 0.6969], ["O", "2i", 0.3931, 0.1551, 0.889], ["O", "2i", 0.4045, 0.6505, 0.8951], ["O", "2i", 0.4738, 0.5533, 0.2913], ["O", "2i", 0.5003, 0.7521, 0.5014]], "relaxed_in": "r²SCAN", "starting_structure": "a guess, made by putting other elements into another crystal's structure, and relaxing or resizing it with learned potentials"}, "ground_state": {"method": "r²SCAN", "program": "dft", "energy_above_hull_meV_per_atom": 17, "band_gap_eV": 0.05, "band_gap_with_spin_orbit_eV": 0.0, "magnetic_order": "antiferromagnetic", "kind_of_order_is_decided_in_this_method": false}, "notes_on_the_results": {"notes": ["HSE06 can hold up moments and open a false gap in a compound of a 4d or 5d metal that is really a metal, as many ruthenates and molybdates are.", "The remaining notes are on the crystal's structure and ground state.", "The magnetic order is undecided, since the lowest states are too close to rank with confidence.", "Spin–orbit coupling takes the ground state's largest spin moment from 0.41 to 0.27 μB."]}, "run_times": {"this_property": ["HSE06 single point with band energies, 2 runs (68 atoms, 8 k-points, spin-polarised): 4.4 min (bands at 3 k-points) and 5.1 min (bands at 7 k-points) on 32 vCPUs (AMD EPYC).", "PBEsol+U single point, 6 runs (68 atoms, 4 k-points, spin-polarised): 16 to 21 s each on 16 vCPUs (AMD EPYC), summing to 2.0 min.", "PBEsol+U search for the lowest filling of the orbitals (68 atoms, 4 k-points, spin-polarised, light settings): 3.5 min on 16 vCPUs (AMD EPYC).", "HSE06 single point with band energies (68 atoms, 8 k-points, bands at 3 k-points, spin-polarised): 2.1 h on 32 vCPUs (AMD EPYC).", "Together these used 74 vCPU-hours."]}}